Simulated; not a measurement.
{"formula": "Sc2Hf2Rh3", "space_group": "R-3m", "property": "electric field gradients and quadrupole couplings", "method": {"name": "r²SCAN", "program": "dft", "known_error": "In our tests on 74 crystals, 83 quadrupole couplings of various elements lay typically 10% from the measured ones, and within 25% four times in five, though small ones can be far off."}, "notes": ["The gradients are for atoms at rest. Vzz is the tensor's principal value of largest size. A coupling is the size of eQVzz/h, for the isotope's tabulated quadrupole moment Q (Stone, IAEA, INDC(NDS)-0833, 2021). A site's number counts its element's sites in the structure's order.", "Spin–orbit coupling is left out, which can move the gradients at and beside Hf. In our tests it moved some heavy elements' by next to nothing, and Bi's in Bi₂Se₃ by over half."], "caution": "Some of these results are doubtful; see the notes after them.", "values": {"sites": {"Sc": {"Vzz_1e21_V_per_m2": -3.41, "asymmetry": 0.0, "Vzz_axis": "along c (towards a neighbouring Rh)", "isotope": "45Sc", "quadrupole_coupling_size_MHz": 18.2, "highest_NQR_line_MHz": 3.89}, "Hf": {"Vzz_1e21_V_per_m2": 16.2, "asymmetry": 0.0, "isotope": "177Hf", "quadrupole_coupling_size_MHz": 1317, "highest_NQR_line_MHz": 282}, "Rh1": {"Vzz_1e21_V_per_m2": -2.59, "asymmetry": 0.0}, "Rh2": {"Vzz_1e21_V_per_m2": -2.42, "asymmetry": 0.0}}}, "structure": {"cell": {"a": 4.516, "c": 22.528}, "sites": [["Sc", "6c", 0, 0, 0.1282], ["Hf", "6c", 0, 0, 0.3785], ["Rh", "3a", 0, 0, 0], ["Rh", "6c", 0, 0, 0.255]], "relaxed_in": "r²SCAN", "starting_structure": "a calculated one from the Alexandria database"}, "ground_state": {"method": "r²SCAN", "program": "dft", "energy_above_hull_meV_per_atom": 25, "magnetic_order": "none"}, "notes_on_the_results": {"notes": ["At Hf, Rh1 and Rh2, a coarser mesh of k-points may change the gradient by up to a quarter, or by 0.04 × 10²¹ V/m² where it is small."]}, "run_times": {"this_property": ["r²SCAN single point with electric field gradients (7 atoms, 2,916 k-points): 15 s on 16 vCPUs (AMD EPYC).", "r²SCAN single point with electric field gradients (7 atoms, 1,372 k-points): 26 s on 4 vCPUs (AMD EPYC).", "Together these used 5.7 vCPU-minutes."]}}